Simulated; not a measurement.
{"material": "amorphous Si₆₈Al₃₂ oxynitride with 49% N", "family": "silicate glasses and oxynitrides", "design": {"base": "Si", "second": "Al", "second_percent": 32, "third": null, "third_percent": 0, "fourth": null, "fourth_percent": 0, "nitrogen": 49}, "nominal_atomic_percent": {"Al": 12.91, "N": 29.23, "O": 30.42, "Si": 27.44}, "method": "The learned potential PET-MAD-S 1.6 cooled 6 melts of about 99 atoms (starting temperature 3700 to 4300 K) at 81 to 94 K/ps, with its pressure corrected to DFT's, to 45% of their starting temperature, and then to 300 K in a few ps. r²SCAN+rVV10 then relaxed each glass's atoms and volume at 0 K. Springs kept the hot anions from pairing. So fast a quench leaves more disorder than a real glass has, and the composition may really crystallise or unmix. VASP then calculated the cells in r²SCAN+rVV10 at one k-point, without spin. A cell counts as relaxed if no force is over 0.15 eV/Å. A learned potential proposes how the ions follow a strain or a field, and directions in which it slides are pinned. That can leave one cell's modulus a fifth too high. The moduli are Voigt's averages, an upper bound. Neighbours are counted within 1.32 times the cation's usual distance to its three nearest anions, and their means are over the cations. The mean bond length averages each kind of bond's median. The formation energy is from the elements' crystals and molecules, whose runs had their own cutoff and k-meshes, with no correction. The electrons' responses are plain r²SCAN's. The spectrum is of independent electrons on a finer mesh, with the empty bands raised by HSE06's shift. Tauc's line is fitted where α is 30,000 to 200,000 per cm, and no gap is given where it ends well below the cells' lowest transitions. The index is at 633 nm, from ε∞ in a finite field, with that spectrum's dispersion.", "check_against_measurements": {"summary": "Against measurements on dense films and bulk glasses of oxides and oxynitrides, this method's mean error, and its root-mean-square error in a change, were: density 1% low and 5% (45 cases); Young's modulus 18% low and 21% (29 cases); index 1% high and 3% (34 cases); dielectric constant κ 3% low and 37% (76 cases); Tauc gap 13% low and 23% (31 cases, and 1 with no value). Over amorphous materials of all sorts, they were 1% high and 2% for 50 bond lengths, and 1% high and 13% for 53 coordination numbers. No formation energy or thermal conductivity was compared.", "properties": {"density": {"bar": "met", "least_change_taken_as_resolved": "12%"}, "Young's modulus": {"bar": "missed, with an error in a change of 21% (23% among films), against a bar of 11% and 64% for predicting no change", "least_change_taken_as_resolved": "26%"}, "refractive index": {"bar": "missed, with an error in a change of 4.1% among films, against a bar of 3.5% and 19% for predicting no change", "least_change_taken_as_resolved": "7%"}, "dielectric constant κ": {"bar": "missed, with an error in a change of 37% (45% among films), against a bar of 15% and 90% for predicting no change", "least_change_taken_as_resolved": "45%"}, "Tauc gap": {"bar": "missed, with an error in a change of 23%, against a bar of 9% and 39% for predicting no change", "least_change_taken_as_resolved": "26%"}, "mean bond length": {"bar": "missed, with an error in a change of 2.7% among films, against a bar of 2% and 22% for predicting no change", "least_change_taken_as_resolved": "4%"}, "mean coordination number": {"bar": "missed, with an error in a change of 13% (15% among films), against a bar of 10% and 69% for predicting no change", "least_change_taken_as_resolved": "17%"}}}, "density_g_per_cm3": {"mean": 2.906, "standard_error": 0.019, "cells": 6}, "youngs_modulus_gpa": {"mean": 163.99, "standard_error": 5.928, "cells": 6}, "refractive_index": {"mean": 1.817, "standard_error": 0.001, "cells": 4}, "static_dielectric_constant": {"mean": 7.872, "standard_error": 0.177, "cells": 4}, "tauc_gap_ev": {"mean": 4.95, "standard_error": 0.074, "cells": 4}, "mean_coordination": {"mean": 4.088, "standard_error": 0.019, "cells": 6}, "mean_bond_length_angstrom": {"mean": 1.746, "standard_error": 0.003, "cells": 6}, "formation_energy_ev_per_atom": {"mean": -2.02, "standard_error": 0.006, "cells": 6}, "reuss_lower_bound_on_youngs_modulus_gpa": 139.369, "neighbours": {"Al": {"N": {"number": 2.091, "median_distance_angstrom": 1.886}, "O": {"number": 2.156, "median_distance_angstrom": 1.822}}, "N": {"Al": {"number": 0.931, "median_distance_angstrom": 1.886}, "Si": {"number": 2.237, "median_distance_angstrom": 1.725}}, "O": {"Al": {"number": 0.922, "median_distance_angstrom": 1.822}, "Si": {"number": 1.461, "median_distance_angstrom": 1.643}}, "Si": {"N": {"number": 2.389, "median_distance_angstrom": 1.725}, "O": {"number": 1.623, "median_distance_angstrom": 1.643}}}, "spectrum": {"note": "Near and below the gap it includes the defect states that so fast a quench leaves.", "photon_energy_ev": [4.0, 4.5, 5.0, 5.5, 6.0, 6.5, 7.0, 7.5, 8.0], "epsilon_2": [0.0, 0.012, 0.032, 0.108, 0.316, 0.574, 0.848, 1.354, 1.808]}, "notes_on_the_results": {"remarks": ["HSE06's highest filled and lowest empty levels at Γ, which may be a defect's, lie 4.39, 4.26, 4.50, 4.29 eV apart in the cells. It puts the six levels on each side of the gap 0.95 eV further apart, on average, than r²SCAN does.", "Tauc's line is fitted to the cells' mean r²SCAN spectrum of independent electrons, raised by that much, where α is 30,000 to 200,000 cm⁻¹. α first reaches 10,000 cm⁻¹ at 5.20 eV and 100,000 cm⁻¹ at 6.60 eV.", "The cells' own indices are 1.814, 1.818, 1.819, 1.815, and those cells' mean density is 2.918 g/cm³."]}, "run_times": ["melt and quench on the learned potential PET-MAD-S 1.6 (with VASP's single points, to correct its pressure), 6 runs (97 to 99 atoms): 4,753 to 5,066 s each on 4 vCPUs (AMD EPYC).", "r²SCAN+rVV10 relaxation in VASP, 6 runs (97 to 99 atoms): 176 to 329 s each on 16 vCPUs (AMD EPYC, Intel Xeon).", "r²SCAN response to a field in VASP, 4 runs (97 to 99 atoms): 498 to 886 s each on 16 vCPUs (AMD EPYC, Intel Xeon).", "r²SCAN+rVV10 force constants in VASP, 4 runs (97 to 99 atoms): 379 to 539 s each on 16 vCPUs (Intel Xeon).", "r²SCAN+rVV10 elastic constants in VASP, 6 runs (97 to 99 atoms): 579 to 1,111 s each on 16 vCPUs (AMD EPYC, Intel Xeon).", "HSE06 levels in VASP, 4 runs (97 to 99 atoms): 62 to 127 s each on 16 vCPUs (AMD EPYC, Intel Xeon).", "r²SCAN optical spectrum in VASP, 4 runs (97 to 99 atoms): 358 to 526 s each on 16 vCPUs (AMD EPYC)."]}